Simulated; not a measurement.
{"formula": "Li4MnTi3S8", "space_group": "R-3m", "property": "magnetic ground state among collinear orders", "method": {"name": "r²SCAN", "program": "dft", "known_error": "On metals of V to Ni other than oxides and halides in our tests, it told rightly whether a magnet has a net moment or is an antiferromagnet in 82 of 96, made strong magnets' net moments 14% too large on average, and gave moments to 13 of 22 that have no magnetic order. Its competing phases and elements may have used any of our builds. Put on one zero, their energies agreed within 0.13 meV per atom in nine of ten, but about one magnetic run in fifty ended in another state."}, "notes": ["The moments are spins alone, and a site's is that within a sphere whose radius is about 0.4 of its atom's shortest bond.", "Plain r²SCAN's moments in the antiferromagnetic metals that we tested were about right where the measured ones are large, but 1 to 2 μB too high where those are about 2 μB or less. Plain r²SCAN also gives moments, small or large, to many metals that have no magnetic order.", "Without a U, r²SCAN can turn an insulating sulfide or selenide with moments into a metal, as r²SCAN did GaV₄S₈ in our tests, though most such metals had no gap in HSE06 either."], "caution": "Some of these results are doubtful; see the notes after them.", "values": {"magnetic_order": "antiferromagnetic", "kind_of_order_is_decided_in_this_method": false, "net_moment_μB_per_formula_unit": 0.0, "site_moments_μB": {"Mn": [4.22, -4.22], "Ti": [0.57, -0.57]}, "list_of_orders": [{"order": "spins opposed in none of the Mn–Ti pairs at 3.55 Å and half at 6.38 Å", "energy_meV_per_magnetic_atom": -0.8}, {"order": "parallel spins", "energy_meV_per_magnetic_atom": 0}, {"order": "the ground state's order (spins opposed in none of the Mn–Ti pairs at 3.55 Å and all at 6.38 Å)", "energy_meV_per_magnetic_atom": 0.9}, {"order": "spins opposed in all of the Mn–Ti pairs at 3.55 Å and half at 6.38 Å", "energy_meV_per_magnetic_atom": 3.6}, {"order": "Mn opposed to Ti (spins opposed in all of the Mn–Ti pairs at 3.55 Å and all at 6.38 Å)", "energy_meV_per_magnetic_atom": 5.4}]}, "structure": {"cell": {"a": 7.09, "c": 18.134}, "sites": [["Li", "3a", 0, 0, 0], ["Li", "9e", 0.5, 0, 0], ["Mn", "3b", 0, 0, 0.5], ["Ti", "9d", 0.5, 0, 0.5], ["S", "6c", 0, 0, 0.2451], ["S", "18h", 0.1634, 0.8366, 0.0886]], "relaxed_in": "r²SCAN", "starting_structure": "a calculated one from the Alexandria database"}, "ground_state": {"method": "r²SCAN", "program": "dft", "energy_above_hull_meV_per_atom": 9}, "notes_on_the_results": {"notes": ["By their coarse meshes of k-points, the list's energies can be several meV off.", "The magnetic order is undecided, since the lowest states are too close to rank with confidence. One of them has a net moment of 7.0 μB per formula unit, and the values are for another. Spins are parallel out to 6.14 Å, and opposed in all of the Mn–Ti pairs at 6.38 Å and in all of the Ti–Ti pairs at 6.38 Å. The spins form alternating (001) layers, 6.0 Å apart.", "This is the lowest state found from 12 collinear starts. The list's distances and energies, per Mn or Ti atom, are from rougher runs with fewer k-points, on the structure relaxed from parallel spins. With the full k-points, and relaxed only where that promised a gain, this state lies 1.0 meV per Mn or Ti atom below parallel spins. Relaxing this order promised next to no gain, so its structure is the one to which the parallel start relaxed. The order that is lowest in the list ends 0.5 meV per Mn or Ti atom above this one. The list leaves out further states, from +5.7 up."]}}